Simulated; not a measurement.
{"formula": "AlAs", "space_group": "F-43m", "property": "a dopant's or impurity's charge states, levels and formation energy", "of": {"defect": "Cu on Al's site"}, "series": ["Guests on Al's site in AlAs (F-43m)", "Cu on Al's site in different crystals"], "results": {"r²SCAN": {"method": {"name": "r²SCAN supercell at one k-point, searched from several starting structures in PBEsol, corrected for its size, and set against HSE06's band edges, with the energies of the states that are stable or nearly so from a larger supercell of 128 atoms", "program": "VASP 6.6.1 for the supercells and the alignment of the band edges, and our DFT code for the host's permittivities, gap in HSE06 and competing phases, with our own scripts for the search, the relaxations and the size correction", "known_error": "As it's run here, against 45 measured levels of 3d metals on a site (19 in Si or Ge), this method was 0.21 eV off on average, or 17% of the gap (101% at worst), and mostly too high, where guessing mid-gap is 24% off. Any that it didn't find in the gap (8) count as at its edge. That missed our pass mark, since it often mistook the change from one guest to another. As it's run here, 30 levels of 3d metals were 0.19 eV from measured ones on average, or 22% of their mean depth, and mostly too high. Any that it didn't find in the gap (1) count as at its edge. The tests of the method as it's run here weren't blind: the calculation, and our rules for which values count, were refined after results on those cases had been seen, though nothing was fitted to them. With earlier builds and no larger supercell, a blind test passed our mark on 28 levels of Ti to Cu, nearly all in tetrahedral semiconductors, whose depths were 0.18 eV from measured ones on average (21% of the mean depth), though both in gaps of over 3.5 eV were 0.8 eV too high. Localised holes have come out as much as 0.8 eV too deep, which for Zn in Ga₂O₃ was 108% of the measured depth. Formation energies were checked only for 8 interstitial 3d metals in Si, and were 0.43 eV (16%) from measured ones on average, and mostly too low.", "formation_energies": "They are VASP's, all raised by 0.02 eV, which is our DFT code's difference from it on single points at a charge of −2, each with its own elements. That is because VASP's PAW files here are lighter."}, "values": {"host_band_gap_in_HSE06_eV": 2.09, "stable_charges": [0, -1, -2], "further_charges_may_be_stable": true, "transition_levels": [{"charges": "0/-1", "above_valence_band_eV": null, "below_conduction_band_eV": null}, {"charges": "-1/-2", "rests_on": "the carrier's orbital in the distorted cell without it, which avoids self-interaction", "above_valence_band_eV": 1.44, "below_conduction_band_eV": 0.65, "kind": "hole localised at the defect"}], "formation_energy_with_fermi_level_at_valence_band_top_eV": {"0": null, "-1": 2.11, "-2": 3.56}, "formation_energy_with_fermi_level_in_mid_gap_eV": 1.07, "growth_for_these_energies": {"favours_the_defect": "most", "chemical_potentials_from_elements_at_0_K_eV": {"Cu": 0.0, "Al": -1.24}, "in_equilibrium_with": ["elemental Cu", "solid CuAs₁₀ (structure by analogy)"]}, "unpaired_electrons": {"-1": 1, "-2": 0}, "capture_of_a_carrier": {"charge_before": -1, "captures": "electron", "zero_phonon_line_eV": 0.65, "relaxation_energy_eV": 0.18, "mean_phonon_energy_meV": 38, "huang_rhys_factor": 4.6, "classical_barrier_to_nonradiative_capture_eV": 0.32, "emission_peak_if_radiative_eV": 0.47, "emission_width_at_300_K_eV": 0.24}}, "bader_charges": {"method": "Bader's partition of r²SCAN's density in our DFT code, on VASP's structures and spins, in units of e. They are usually much smaller than formal charges.", "by_the_cell's_charge": {"−2": {"guest": 0.22, "atom_that_it_replaces": 2.11, "nearest_neighbours": [{"element": "As", "count": 4, "mean_charge": -1.9, "in_the_perfect_crystal": -2.11}]}}}, "second_code": {"method": "Our DFT code repeated the stable states in r²SCAN as single points on VASP's structures and spins, with its own PAW files and its own energies of the elements. It then searched each for a lower electronic state, with the spin free and the atoms held. The structures, the band edges, any change in a larger supercell and any hydrogen-like estimate are taken from the first calculation, so those aren't checked. For a localised carrier only the closed shell at its structure was repeated, since its energy is taken from that.", "levels_above_valence_band": {"(−1/−2)": {"VASP_eV": 1.44, "dft_eV": 1.43, "difference_as_percent_of_the_gap": -0.5}}, "formation_energy_from_the_elements_in_mid_gap": {"VASP_eV": 2.29, "dft_eV": 2.31, "difference_as_percent": 0.8}, "search_by_charge": {"−2": "It found no state more than 0.05 eV lower."}}}, "HSE06": {"method": {"name": "HSE06 supercell at one k-point, with the atoms relaxed from where r²SCAN left them after a search in PBEsol, and corrected for its size, with r²SCAN's changes of energy in a larger supercell of 128 atoms", "program": "Our DFT code, after the semilocal runs in VASP 6.6.1, with our own scripts for the search, the relaxations and the size correction", "known_error": "As it's run here, against 45 measured levels of 3d metals on a site (19 in Si or Ge), this method was 0.18 eV off on average, or 16% of the gap (101% at worst), where guessing mid-gap is 24% off. Any that it didn't find in the gap (7) count as at its edge. That missed our pass mark, since it often mistook the change from one guest to another. As it's run here, 30 levels of 3d metals were 0.18 eV from measured ones on average, or 21% of their mean depth. Any that it didn't find in the gap (5) count as at its edge. The tests of the method as it's run here weren't blind: the calculation, and our rules for which values count, were refined after results on those cases had been seen, though nothing was fitted to them. It usually binds a localised hole less deeply than the study in r²SCAN does."}, "values": {"host_band_gap_eV": 2.09, "stable_charges": [0, -1, -2], "further_charges_may_be_stable": true, "transition_levels": [{"charges": "0/-1", "above_valence_band_eV": null, "below_conduction_band_eV": null}, {"charges": "-1/-2", "above_valence_band_eV": 1.15, "below_conduction_band_eV": 0.94}]}}, "DD-RSH-CAM": {"method": {"name": "DD-RSH-CAM supercell at one k-point, with the atoms relaxed from where r²SCAN left them after a search in PBEsol, and corrected for its size, with r²SCAN's changes of energy in a larger supercell of 128 atoms", "program": "Our DFT code, after the semilocal runs in VASP 6.6.1, with our own scripts for the search, the relaxations and the size correction", "known_error": "As it's run here, against 42 measured levels of 3d metals on a site (19 in Si or Ge), this method was 0.23 eV off on average, or 19% of the gap (89% at worst), where guessing mid-gap is 24% off. Any that it didn't find in the gap (7) count as at its edge. That missed our pass mark, since it often mistook the change from one guest to another. It gave no value for 3 more. As it's run here, 27 levels of 3d metals were 0.44 eV from measured ones on average, or 51% of their mean depth. We count that as a miss. Any that it didn't find in the gap (7) count as at its edge. It gave no value for 3 more, which may be the harder ones. The tests of the method as it's run here weren't blind: the calculation, and our rules for which values count, were refined after results on those cases had been seen, though nothing was fitted to them. Localised holes have come out over 1 eV too deep, which for Li in MgO is over 150% of the measured depth."}, "values": {"host_band_gap_eV": 2.23, "stable_charges": [0, -1, -2], "further_charges_may_be_stable": true, "transition_levels": [{"charges": "0/-1", "above_valence_band_eV": null, "below_conduction_band_eV": null}, {"charges": "-1/-2", "above_valence_band_eV": 1.56, "below_conduction_band_eV": 0.67}], "capture_of_a_carrier": {"charge_before": -1, "captures": "electron", "zero_phonon_line_eV": 0.67, "relaxation_energy_eV": 0.19, "mean_phonon_energy_meV": 34, "huang_rhys_factor": 5.7, "classical_barrier_to_nonradiative_capture_eV": 0.29, "emission_peak_if_radiative_eV": 0.48, "emission_width_at_300_K_eV": 0.25}}}}, "formation_energy_from_the_elements_in_mid_gap": {"about": "The guest comes from its element at 0 K, and any atom that it replaces returns to its own, so no compound limits their chemical potentials. The Fermi level is in the middle of HSE06's gap, and each method has its own lowest charge there. The elements have r²SCAN's structures and magnetic orders in each method, but for weak moments and moves worth under 0.05 eV, and any change that r²SCAN found in a larger supercell is added in each. Unless it's noted otherwise, the r²SCAN and rev-vdW-DF2 values are VASP's, shifted by our DFT code's difference from it on single points in r²SCAN. The HSE06 value comes from the same code and supercells as its levels, with no dispersion forces. The rev-vdW-DF2 value comes from single points in VASP on r²SCAN's structures and spins, at each charge within 0.5 eV of the lowest in r²SCAN. HSE06's and rev-vdW-DF2's formation energies haven't been checked against measurements.", "r²SCAN": {"program": "VASP, shifted towards our DFT code", "charge": -1, "energy_eV": 2.31}, "HSE06": {"no_value": "It isn't settled in this method."}, "rev-vdW-DF2": {"no_value": "In r²SCAN the state in mid-gap has a localised carrier that this functional isn't expected to hold, so it wasn't run."}}, "explaining_quantities": {"about": "These are for the first supercell, and the charges that came out stable, except those whose energy is only an estimate. Each functional relaxes from the last one's structure, and stops once it's predicted to gain under 8 meV more (16 in r²SCAN, after its first step), so distances may be a few hundredths of an Å off its own minimum, or still the last one's. One k-point can split bonds that should be equal, by as much as 6% for a soft centre in a narrow gap, and so a splitting of that size doesn't show a real distortion. A guest's move off its site may be false too. Orbitals are Kohn–Sham ones at the supercell's one k-point, which misses the band edges, and count from that functional's own valence-band top with no correction for the cell's charge, so they aren't transition levels. The nearest atoms needn't all be bonded.", "host_band_edges_on_r²SCAN's_structure_with_the_mean_potentials_aligned": {"r²SCAN": {"valence_band_top_eV": 0.0, "conduction_band_bottom_eV": 1.81}, "HSE06": {"valence_band_top_eV": -0.24, "conduction_band_bottom_eV": 1.85}}, "host_static_permittivity_in_r²SCAN_principal_values": [10.2, 10.2, 10.2], "r²SCAN": {"moments_and_shares": "within VASP's atomic spheres", "nearest_atoms_of_the_replaced_atom_Å": {"As": [2.46, 2.46, 2.46, 2.46]}, "by_charge": {"-1": {"nearest_atoms_Å": {"As": [2.39, 2.4, 2.42, 2.42]}, "guest_off_its_site_Å": 0.02, "largest_move_of_a_host_atom_Å": 0.07, "percent_of_the_trapped_carrier_on_the_guest": 50}, "-2": {"nearest_atoms_Å": {"As": [2.37, 2.38, 2.39, 2.39]}, "guest_off_its_site_Å": 0.0, "largest_move_of_a_host_atom_Å": 0.09, "the_cell's_moment_μB": 0, "highest_filled_orbital": {"eV": 0.81, "percent_on_the_guest": 50}, "lowest_empty_orbital": {"eV": 2.45, "percent_on_the_guest": 2}}}}, "HSE06": {"moments_and_shares": "Hirshfeld's and Voronoi's, in our DFT code", "nearest_atoms_of_the_replaced_atom_Å": {"As": [2.46, 2.46, 2.46, 2.46]}, "by_charge": {"-1": {"no_atom_moved_in_this_functional": true, "nearest_atoms_Å": {"As": [2.39, 2.4, 2.42, 2.42]}, "guest_off_its_site_Å": 0.02, "largest_move_of_a_host_atom_Å": 0.07, "the_cell's_moment_μB": 1, "moment_on_the_guest_μB": 0.28, "highest_filled_orbital": {"eV": 0.13, "percent_on_the_guest": 8}, "lowest_empty_orbital": {"eV": 1.06, "percent_on_the_guest": 27}}, "-2": {"nearest_atoms_Å": {"As": [2.38, 2.38, 2.4, 2.4]}, "guest_off_its_site_Å": 0.0, "largest_move_of_a_host_atom_Å": 0.08, "the_cell's_moment_μB": 0, "highest_filled_orbital": {"eV": 0.55, "percent_on_the_guest": 22}, "lowest_empty_orbital": {"eV": 2.75, "percent_on_the_guest": 1}}}}, "DD-RSH-CAM": {"moments_and_shares": "Hirshfeld's and Voronoi's, in our DFT code", "nearest_atoms_of_the_replaced_atom_Å": {"As": [2.46, 2.46, 2.46, 2.46]}, "by_charge": {"-1": {"nearest_atoms_Å": {"As": [2.44, 2.44, 2.47, 2.48]}, "guest_off_its_site_Å": 0.0, "largest_move_of_a_host_atom_Å": 0.05, "the_cell's_moment_μB": 1, "moment_on_the_guest_μB": 0.85, "highest_filled_orbital": {"eV": 0.03, "percent_on_the_guest": 3}, "lowest_empty_orbital": {"eV": 2.77, "percent_on_the_guest": 35}}, "-2": {"nearest_atoms_Å": {"As": [2.4, 2.4, 2.41, 2.41]}, "guest_off_its_site_Å": 0.01, "largest_move_of_a_host_atom_Å": 0.08, "the_cell's_moment_μB": 0, "highest_filled_orbital": {"eV": 0.47, "percent_on_the_guest": 14}, "lowest_empty_orbital": {"eV": 2.88, "percent_on_the_guest": 1}}}}}, "structure": {"host": {"relaxed_in": "r²SCAN", "relaxed_by": "our DFT code", "cell": {"a": 5.679}, "sites": [["Al", "4a", 0, 0, 0], ["As", "4c", 0.25, 0.25, 0.25]], "starting_structure": "a measured one from the Crystallography Open Database"}, "defect_in_r²SCAN": {"supercell_vectors_Å": [[-8.518, 0.0, 8.518], [0.0, 8.518, 8.518], [-8.518, 8.518, 0.0]], "the_16_nearest_atoms_from_the_guest_by_charge_Å": {"-1": [["As", 1.38, 1.37, 1.39], ["As", -1.39, 1.37, -1.4], ["As", 1.36, -1.45, -1.38], ["As", -1.37, -1.45, 1.36], ["Al", -2.8, -0.02, 2.79], ["Al", 2.79, -0.03, -2.8], ["Al", 2.8, 2.81, 0.04], ["Al", 0.04, 2.81, 2.8], ["Al", 2.81, 0.03, 2.81], ["Al", -2.81, 2.81, -0.05], ["Al", -0.05, 2.81, -2.81], ["Al", -2.82, 0.02, -2.82], ["Al", 2.82, -2.85, -0.02], ["Al", -0.02, -2.86, 2.82], ["Al", -2.83, -2.85, 0.0], ["Al", 0.0, -2.85, -2.83]], "-2": [["As", -1.37, 1.37, -1.37], ["As", 1.37, 1.38, 1.37], ["As", 1.38, -1.37, -1.39], ["As", -1.39, -1.37, 1.38], ["Al", 2.8, 0.05, 2.8], ["Al", -2.8, 0.05, -2.8], ["Al", -2.81, 2.8, -0.05], ["Al", -0.05, 2.8, -2.8], ["Al", 0.05, 2.8, 2.8], ["Al", 2.8, 2.8, 0.04], ["Al", 2.81, -2.81, -0.06], ["Al", -0.06, -2.81, 2.8], ["Al", 0.05, -2.81, -2.81], ["Al", -2.81, -2.81, 0.05], ["Al", 2.81, -0.05, -2.81], ["Al", -2.81, -0.05, 2.81]]}}}, "notes": {"on all the methods": ["Charges from +2 to −4 were calculated, in a supercell of 54 atoms whose images lie 12.0 Å apart. There, at one mean-value k-point, away from Γ, VASP relaxed 49 defect structures with PBEsol, and then, with r²SCAN, the best at each charge that the defect held. A relaxation stops, often at its first step in the second functional, once it is predicted to gain under 4 meV more in the first or 8 meV in the second (16 after its first step), and that gain is counted. One that runs out of steps may have up to 50 meV left. The size correction (after Kumagai and Oba) uses a static permittivity of 10.3. Of the structures in PBEsol, 28 began from random distortions, at charges of +2, +1, 0, −1 and −2. Where PBEsol left other forms near the best there, the lowest few were relaxed in r²SCAN too. That stage found no clearly lower state that is counted.", "Only the nearest neighbours are listed, so longer bonds may be left out.", "Every value leaves out spin–orbit coupling, which in r²SCAN narrows the host's gap by 0.09 eV (5%).", "The host was relaxed with its symmetry kept. On a coarser k-mesh that both codes took, VASP's gap with the supercell's PAW files differs from our DFT code's in HSE06 by +0.011 eV (+0.5%), and in DD-RSH-CAM by +0.055 eV (+2.5%). The conduction-band bottom is set by our DFT code's gap, so depths below it from VASP's cells would change by as much against VASP's own.", "DD-RSH-CAM's share of exact exchange comes from the electronic permittivity in r²SCAN, and wasn't made self-consistent. Fitted to the screening in the random-phase approximation on r²SCAN's bands, its inverse range is 1.19 Å⁻¹.", "The search can still miss a lower structure. In 91 settled defects of a random sample, twelve further random starting structures at each charge that they held lowered the least energy at some Fermi level by over 0.1 eV in 11, in r²SCAN's first supercell. The median of those falls was 0.4 eV (17% of the gap), and the largest 1.9 eV. Counting unstable charges too, 27 of 424 states fell by over 0.1 eV. This record's values include no such further random structures.", "To scale any error here, 0.1 eV is 4.8% of this crystal's gap in HSE06. The tests and other runs of ours that the methods' notes cite mostly used earlier builds of the programs."], "on r²SCAN": ["Aligned by the mean electrostatic potential, HSE06's valence-band top lies 0.24 eV below r²SCAN's, and its conduction-band bottom 0.05 eV above r²SCAN's, whose gap is 1.81 eV with the supercell's settings. Unless it is said below, a deep level stays put while those edges move, so its depth changes by that edge's shift.", "With r²SCAN, VASP also relaxed the states that are stable or nearly so in a larger supercell, of 128 atoms whose images lie 16.1 Å apart, and corrected them likewise. That changed their energies by +0.08 eV at −1, +0.07 eV at −1 with the hole trapped and −0.03 eV at −2. The results include those changes, while the structures are the first cell's. Any other charge takes the change of the nearest one that was repeated without a trapped carrier. Counting from the valence-band top, the first cell alone gave (0/−1) not settled; (−1/−2) at 1.55 eV. A still larger cell might move (−1/−2) by up to as much again, either way.", "The level (0/−1) isn't given: a further hole may well be held like the one before it, but this method can't show how deeply. At the level (−1/−2) the hole is localised on a single Cu (one with 4 As neighbours). Its energy is taken from the orbital that it empties, in the distorted cell with that orbital filled, since r²SCAN would spread it out, and moves with the valence-band top from r²SCAN to HSE06. It isn't known whether the defect can turn positive.", "At a charge of −2, it has 4 As at 2.38 Å, where Al had 4 As at 2.46 Å. At a charge of −1 the defect has the localised hole. 50% of its orbital is on one Cu, with 28% in all on two As nearby. The Cu's 4 bonds to As, of 2.38 Å, lengthen by 0.02 Å.", "At a charge of −1 the defect can capture an electron from the conduction-band bottom, which frees 0.65 eV. The atoms then move, by 1.4 amu^½ Å in mass-weighted distance, and give 0.18 eV to phonons, so the emission peaks at 0.47 eV. That relaxation includes its change of +0.02 eV from the first supercell to the larger one in r²SCAN, since that cell changed the two charges' energies unequally. Of the first supercell's 0.16 eV, 0.04 eV is the correction for the cell's size, mostly for the ions' polarisation beyond it. The motion and its forces are only those within the cell. By the forces that set off that motion, the phonons' mean energy is 38 meV, and so the Huang–Rhys factor is 4.6. That makes the band 0.19 eV wide at half its height in the cold, and 0.24 eV at 300 K. The two states' parabolas cross 0.32 eV up, which is the classical barrier to capture without light. Any error in HSE06's gap passes into these energies. Stiff modes rule the phonons' mean energy, so the Huang–Rhys factor is a lower bound. This isn't the light of a transition within Cu's own d or f shells, which wasn't calculated. In our tests of an earlier version of this method in GaN, emission peaks were 0.15 to 0.9 eV too low, or 4 to 26% of its gap.", "Where Cu has a partly filled d or f shell, its levels are less sure, since r²SCAN misplaces such a shell.", "These further numbers aren't settled. A state at a charge of 0 isn't counted, since this method can't put a further, loosely held hole on the same footing as the trapped first one. If it is counted, then by r²SCAN's own states, at +2, +1, 0, −1 and −2, without the trapped one, (0/−1) lies 0.67 eV above the valence-band top.", "These numbers aren't settled, and are only for information. With the Fermi level at the valence-band top, the formation energy came out at 2.02 eV or less at a charge of 0. A bound isn't a run's energy, but that of the next charge with a weakly bound carrier added.", "With the Fermi level less than 0.31 eV below the conduction-band bottom its energy is below zero, so it would form until it had pushed the Fermi level back.", "The chemical potentials rest on energies at 0 K in r²SCAN, by our DFT code, of the elements, the host and any competing phases, each relaxed within its symmetry and searched for lower magnetic states in small cells. Those phases were picked from lists of known and predicted crystals by earlier calculations and learned potentials' estimates, so one may have been missed. Unmeasured cells that seem to be only the host with a little of the guest weren't counted.", "The potentials depend on a compound of which our lists have no measured structure. If it isn't really so stable, the defect would usually cost less."], "on HSE06": ["Our DFT code then relaxed the perfect cell and six of the defect's structures in HSE06, on the same lattice. The perfect cell's atoms hardly moved. The valence-band top is the perfect cell's highest level, moved by HSE06's step from its k-point to the true top, and the gap of 2.1 eV is HSE06's by our DFT code.", "At each structure's end our DFT code searched for a lower electronic state, with the net spin free. The atoms were held in that search, so it can miss a state that is lower only once they have moved. For the states that count it found none more than 0.03 eV lower.", "With r²SCAN, VASP also relaxed the states that are stable or nearly so in a larger supercell, of 128 atoms whose images lie 16.1 Å apart, and corrected them likewise. That changed their energies by +0.07 eV at −1 and −0.03 eV at −2. HSE06 wasn't run in that cell, and its energies at those charges are given the same changes. A still larger cell might move a level by up to as much again, either way. Any other charge takes the change of the nearest one that was repeated without a trapped carrier. Where its own hole is spread and not trapped, that state takes the change of the one without it.", "As the Fermi level rises through the gap, the defect's charge goes from 0 to −1, then −2. (0/−1) isn't settled: at a charge of 0, a further hole may well be held like the one before it, but this method can't show by how much. (−1/−2) lies 1.15 eV above the valence-band top and 0.94 eV below the conduction-band bottom. It isn't known whether the defect can turn positive.", "Counting from the valence-band top, the study from r²SCAN's energies, in the same gap, has (0/−1) not settled; (−1/−2) at 1.44 eV. That study's energy at a charge of −1 isn't plain r²SCAN's, whose self-interaction tends to spread a carrier. The trapped hole's energy is taken from its orbital, as calculated in the same structure without that carrier.", "At a charge of −2, it has 4 As at 2.39 Å, where Al had 4 As at 2.46 Å. At a charge of −1, with one unpaired electron and 66% of the atoms' spin on one Cu and two As, it has 4 As at 2.41 Å, where Al had 4 As at 2.46 Å.", "The defect's own relaxation in HSE06 gained 0.00 eV at −1 and 0.00 eV at −2. With self-interaction taken out, the study in r²SCAN traps a hole 1.44 eV from the valence-band top, at a charge of −1. Methods can differ by half an eV or more on such a carrier, even on one structure.", "At a charge of −1 the defect can capture an electron from the conduction-band bottom, which frees 0.94 eV. The atoms then move, by 1.4 amu^½ Å in mass-weighted distance, and give 0.18 eV to phonons, so the emission peaks at 0.77 eV. That relaxation includes its change of +0.02 eV from the first supercell to the larger one in r²SCAN, since that cell changed the two charges' energies unequally. Of the first supercell's 0.16 eV, 0.05 eV is the correction for the cell's size, mostly for the ions' polarisation beyond it. The motion and its forces are only those within the cell. By the forces that set off that motion, the phonons' mean energy is 39 meV, and so the Huang–Rhys factor is 4.6. That makes the band 0.20 eV wide at half its height in the cold, and 0.25 eV at 300 K. The two states' parabolas cross 0.83 eV up, which is the classical barrier to capture without light. Any error in HSE06's gap passes into these energies. Stiff modes rule the phonons' mean energy, so the Huang–Rhys factor is a lower bound. This isn't the light of a transition within Cu's own d or f shells, which wasn't calculated. This hybrid's light, as it's calculated here, wasn't checked against measurement.", "Where Cu has a partly filled d or f shell, its levels are less sure, since its starting structures and spins come from semilocal functionals, and a hybrid too can misplace such a shell.", "These further numbers aren't settled. States at a charge of +2, +1 and 0 aren't counted, since a carrier is held only weakly or loosely, and a distortion that wasn't calculated might trap it. If they are counted, then by HSE06's own states, at +2, +1, 0, −1 and −2, (+1/0) lies 0.04 eV above the valence-band top, (0/−1) lies 0.53 eV above the valence-band top and the uncounted state at a charge of +2 misses being stable by 0.40 eV. The energy of so spread a hole depends on the cell. At its one k-point, the perfect crystal's highest filled level lies 0.12 eV below the valence-band top, and the hole gains up to 0.11 eV by exchange with itself."], "on DD-RSH-CAM": ["Our DFT code then relaxed the perfect cell and six of the defect's structures in DD-RSH-CAM, on the same lattice. The perfect cell's atoms hardly moved. The valence-band top is the perfect cell's highest level, moved by DD-RSH-CAM's step from its k-point to the true top, and the gap of 2.2 eV is DD-RSH-CAM's by our DFT code. DD-RSH-CAM's share of exact exchange falls from 100% at short range to 12% at long range, which is the inverse of the crystal's electronic permittivity, and is half way between at 0.4 Å.", "At each structure's end our DFT code searched for a lower electronic state, with the net spin free. The atoms were held in that search, so it can miss a state that is lower only once they have moved. For the states that count it found none more than 0.03 eV lower.", "With r²SCAN, VASP also relaxed the states that are stable or nearly so in a larger supercell, of 128 atoms whose images lie 16.1 Å apart, and corrected them likewise. That changed their energies by +0.07 eV at −1 and −0.03 eV at −2. DD-RSH-CAM wasn't run in that cell, and its energies at those charges are given the same changes. A still larger cell might move a level by up to as much again, either way. Any other charge takes the change of the nearest one that was repeated without a trapped carrier. Where its own hole is spread and not trapped, that state takes the change of the one without it.", "As the Fermi level rises through the gap, the defect's charge goes from 0 to −1, then −2. (0/−1) isn't settled: at a charge of 0, a further hole may well be held like the one before it, but this method can't show by how much. (−1/−2) lies 1.56 eV above the valence-band top and 0.67 eV below the conduction-band bottom. It isn't known whether the defect can turn positive.", "Counting from the valence-band top, the study from r²SCAN's energies, in HSE06's gap of 2.1 eV, has (0/−1) not settled; (−1/−2) at 1.44 eV. That puts (−1/−2) 0.65 eV below HSE06's conduction-band bottom. That study's energy at a charge of −1 isn't plain r²SCAN's, whose self-interaction tends to spread a carrier. The trapped hole's energy is taken from its orbital, as calculated in the same structure without that carrier.", "At a charge of −2, it has 4 As at 2.41 Å, where Al had 4 As at 2.46 Å. At a charge of −1, with one unpaired electron and 85% of the atoms' spin on one Cu, it has 4 As at 2.44 to 2.48 Å, where Al had 4 As at 2.46 Å.", "The defect's own relaxation in DD-RSH-CAM gained 0.10 eV at −1 and 0.02 eV at −2. With self-interaction taken out, the study in r²SCAN traps a hole 1.44 eV from the valence-band top, at a charge of −1. Methods can differ by half an eV or more on such a carrier, even on one structure.", "At a charge of −1 the defect can capture an electron from the conduction-band bottom, which frees 0.67 eV. The atoms then move, by 1.5 amu^½ Å in mass-weighted distance, and give 0.19 eV to phonons, so the emission peaks at 0.48 eV. That relaxation includes its change of +0.02 eV from the first supercell to the larger one in r²SCAN, since that cell changed the two charges' energies unequally. Of the first supercell's 0.17 eV, 0.05 eV is the correction for the cell's size, mostly for the ions' polarisation beyond it. The motion and its forces are only those within the cell. By the forces that set off that motion, the phonons' mean energy is 34 meV, and so the Huang–Rhys factor is 5.7. That makes the band 0.19 eV wide at half its height in the cold, and 0.25 eV at 300 K. The two states' parabolas cross 0.29 eV up, which is the classical barrier to capture without light. Any error in DD-RSH-CAM's gap passes into these energies. Stiff modes rule the phonons' mean energy, so the Huang–Rhys factor is a lower bound. This isn't the light of a transition within Cu's own d or f shells, which wasn't calculated. This hybrid's light, as it's calculated here, wasn't checked against measurement.", "Where Cu has a partly filled d or f shell, its levels are less sure, since its starting structures and spins come from semilocal functionals, and a hybrid too can misplace such a shell.", "These further numbers aren't settled. States at a charge of +2, +1 and 0 aren't counted, since a carrier is held only weakly or loosely, and a distortion that wasn't calculated might trap it. If they are counted, then by DD-RSH-CAM's own states, at +2, +1, 0, −1 and −2, (0/−1) lies 0.43 eV above the valence-band top, the uncounted state at a charge of +2 misses being stable by 0.40 eV and the uncounted state at a charge of +1 misses being stable by 0.09 eV. The energy of so spread a hole depends on the cell. At its one k-point, the perfect crystal's highest filled level lies 0.13 eV below the valence-band top, and the hole gains up to 0.21 eV by exchange with itself."]}, "run_times": ["HSE06 single point, with a search for lower states, in our DFT code (54 atoms): 12 s on one H200.", "HSE06 relaxation, with a search for lower states, in our DFT code (54 atoms): 13 s on one H200.", "HSE06 band edges of the host in our DFT code (2 atoms): 5 s on 16 vCPUs (AMD EPYC).", "HSE06 relaxation, with a search for lower states, in our DFT code, 6 runs (54 atoms): 339 to 3,387 s each on 8 vCPUs (AMD EPYC, Intel Xeon).", "DD-RSH-CAM single point, with a search for lower states, in our DFT code (54 atoms): 23 s on one H200.", "DD-RSH-CAM relaxation, with a search for lower states, in our DFT code (54 atoms): 17 s on one H200.", "DD-RSH-CAM band edges of the host in our DFT code (2 atoms): 7 s on 16 vCPUs (AMD EPYC).", "DD-RSH-CAM relaxation, with a search for lower states, in our DFT code, 6 runs (54 atoms): 545 to 6,619 s each on 8 vCPUs (AMD EPYC, Intel Xeon).", "HSE06 single point, with a search for lower states, in our DFT code (54 atoms): 65 s on 8 vCPUs (AMD EPYC).", "DD-RSH-CAM single point, with a search for lower states, in our DFT code (54 atoms): 115 s on 8 vCPUs (AMD EPYC).", "HSE06 single point of a reference in our DFT code, 2 runs (1 atoms): 7 to 14 s each on 8 vCPUs (AMD EPYC).", "r²SCAN single point, with a search for lower states, in our DFT code, 3 runs (54 atoms): 33 to 103 s each on 8 vCPUs (AMD EPYC, Intel Xeon).", "r²SCAN single point of a reference in our DFT code, 2 runs (1 atoms): 3 to 4 s each on 8 vCPUs (AMD EPYC)."]}